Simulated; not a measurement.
{"formula": "K2Mg5Sn3", "space_group": "I4/mmm", "property": "electric field gradients and quadrupole couplings", "method": {"name": "r²SCAN", "program": "dft", "known_error": "In our tests on 74 crystals, 83 quadrupole couplings of various elements lay typically 10% from the measured ones, and within 25% four times in five, though small ones can be far off."}, "notes": ["The gradients are for atoms at rest. Vzz is the tensor's principal value of largest size. A coupling is the size of eQVzz/h, for the isotope's tabulated quadrupole moment Q (Stone, IAEA, INDC(NDS)-0833, 2021). A site's number counts its element's sites in the structure's order.", "Spin–orbit coupling is left out, which can move the gradients at and beside Sn. In our tests it moved some heavy elements' by next to nothing, and Bi's in Bi₂Se₃ by over half."], "caution": "Some of these results are doubtful; see the notes after them.", "structure": {"cell": {"a": 4.965, "c": 23.402}, "sites": [["K", "4e", 0, 0, 0.3012], ["Mg", "2a", 0, 0, 0], ["Mg", "8g", 0, 0.5, 0.0798], ["Sn", "2b", 0, 0, 0.5], ["Sn", "4e", 0, 0, 0.1411]], "relaxed_in": "r²SCAN", "starting_structure": "a calculated one from the Materials Project"}, "values": {"sites": {"K": {"Vzz_1e21_V_per_m2": 0.19, "asymmetry": 0.0, "isotope": "39K", "quadrupole_coupling_size_MHz": 0.282, "highest_NQR_line_MHz": 0.141}, "Mg1": {"Vzz_1e21_V_per_m2": -1.15, "asymmetry": 0.0, "Vzz_axis": "along c (towards a neighbouring Sn)", "isotope": "25Mg", "quadrupole_coupling_size_MHz": 5.55, "highest_NQR_line_MHz": 1.66}, "Mg2": {"Vzz_1e21_V_per_m2": -1.6, "asymmetry": 0.57, "Vzz_axis": "at right angles to c", "isotope": "25Mg", "quadrupole_coupling_size_MHz": 7.69, "highest_NQR_line_MHz": 2.19}, "Sn1": {"Vzz_1e21_V_per_m2": -12.9, "asymmetry": 0.0}, "Sn2": {"Vzz_1e21_V_per_m2": 11.3, "asymmetry": 0.0}}}, "ground_state": {"method": "r²SCAN", "program": "dft", "energy_above_hull_meV_per_atom": 0, "magnetic_order": "none"}, "notes_on_the_results": {"notes": ["At K, Sn1 and Sn2, a coarser mesh of k-points may change the gradient by up to a quarter, or by 0.04 × 10²¹ V/m² where it is small."]}, "run_times": {"this_property": ["r²SCAN single point with electric field gradients, 2 runs (10 atoms): 7 s (675 k-points) and 15 s (1,600 k-points) on 16 vCPUs (AMD EPYC)."]}}